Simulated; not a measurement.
{"material": "amorphous ZrO₂", "defect": "W in place of Zr", "method": "These results are calculated by density functional theory, in the hybrid HSE06 unless a key names another functional. The film is modelled by 6 periodic cells, with no surface, which were chosen from 12 for a low energy and a wide gap. First the learned potential PET-MAD-S 1.6 quenched them from the melt at about 70 K/ps, with springs to keep hot anions from pairing. r²SCAN then aged each by keeping whichever of over 100 local disturbances lowered it, and r²SCAN+rVV10 relaxed it to zero stress. Plain r²SCAN then relaxed its atoms once more. Each site is a random Zr atom of a cell. The film only relaxes about the defect, and isn't melted or annealed with it, so an impurity that was there during growth may be bonded otherwise. Our plane-wave PAW DFT code relaxed each charge at fixed volume and spin, first in r²SCAN (500 eV) from distorted starts and from the neighbouring charges' structures, and then in HSE06 (450 eV) from the best of those, at Γ. Spin–orbit coupling and zero-point motion are left out. Charged cells have Kumagai and Oba's correction, and vertical levels that of Gake et al., both in our own code, with the film's dielectric constants from perturbation theory in r²SCAN, at Γ in one to three of its cells.", "known_error": "In our tests, mostly on vacancies, H and main-group guests in oxides and nitrides, a site's thermodynamic level in HSE06 moved by 0.05 eV in VASP at the same structures (root mean square), by 0.2 in a cell four times as large, and by 0.2 with 60% more starts, which moved a mean of six sites by 0.1. Most hardly moved, and a few by 1 eV or more. Those starts moved HSE06's vertical levels by 0.4 eV, and formation energies in both HSE06 and r²SCAN by 0.2, apart from two sites in Si₃N₄. Where we compared them, HSE06's gaps of such cells lay from about 1.5 eV under measured ones (SiO₂ and AlN) to about 1 over (Nb₂O₅), so whether a level near an edge is in a real film's gap isn't settled.", "check_against_measurements": "In HSE06, eleven vertical levels in amorphous oxides were 0.9 eV from measured absorption, photoemission and detrapping energies (root mean square), which misses our bar of 0.6, though an absorption also has the attraction that these leave out. The error in a change was 1.2 eV, against 2.1 for predicting none. HSE06's thermodynamic levels in two silicate glasses failed against redox potentials in melts: under 80% of pairs were in order, and changes were worse than predicting none. A melt compensates each charge and these cells don't, and the errors follow the defect's charge, by about 1 eV for each unit.", "definitions": "A level is the Fermi level at which two relaxed charges are equal in energy, whatever barrier lies between them. A vertical level keeps the atoms of its first charge, and has no attraction between electron and hole. Each method's edges are its own highest filled and lowest empty levels of the same cell with nothing added. They can be tail states, and they and the film's own traps can lie on the miscoordinated atoms that a fast quench leaves. U is the level at which a charge gains an electron less that at which it loses one. It is given only at sites where every carrier is on or beside the defect, and the spin on the W changes in both steps with no bond between anions made or broken, so its mean needn't be the difference of the mean levels. A carrier counts as spread if under about half of it lies in a sphere of 15 atoms' volume. So small a cell can't hold a shallow, hydrogen-like state. A state with no unpaired electron is spin-restricted. Each method has its own state of each charge, which is the lowest that it found, except that one with a spread carrier has to be 0.7 eV lower to count, and one with a carrier trapped elsewhere 0.5 eV. Charges that weren't tried can be lower, as the film itself can trap further carriers. A bond is any contact within 0.45 Å of the covalent radii's sum that no third atom bridges at over 80°. Formation energies have the Fermi level at the method's own valence edge, and exchange atoms with bcc W and ω-Zr. They leave out what the glass itself gained, where undoing the defect shows a gain. If the W held all the change, its formal valence would be the charge plus 4. An atom's spin or share is that in its Voronoi cell.", "charges_tried": ["+2", "+1", "0", "−1"], "site": "2 of 6", "place_angstrom": [3.45, 6.35, 6.39], "bonds_of_the_Zr_that_was_there_in_r2scan": "O at 2.08, O at 2.08, O at 2.10, O at 2.10, O at 2.11, O at 2.29 Å", "the_host_cells_atoms_by_number_of_bonds_in_r2scan": {"O": {"2": 3, "3": 43, "4": 26}, "Zr": {"5": 1, "6": 15, "7": 16, "8": 4}}, "structure_before_relaxing_made_from_the_r2scan_host": {"lattice_angstrom": [[10.861, 0.151, -0.11], [0.15, 10.76, 0.045], [-0.113, 0.045, 11.464]], "positions_angstrom": {"O1": [0.73, 4.31, 7.29], "O2": [6.19, 6.11, 2.67], "O3": [8.78, 1.59, 7.95], "O4": [4.35, 8.71, 2.46], "O5": [4.2, 3.57, 3.59], "O6": [9.13, 3.8, 9.23], "O7": [7.6, 9.47, 9.8], "O8": [1.07, 7.69, 3.89], "O9": [5.86, 8.81, 6.15], "O10": [7.68, 1.45, 10.52], "O11": [7.83, 4.8, 4.19], "O12": [6.76, 4.52, 10.33], "O13": [4.13, 9.44, 11.27], "O14": [4.54, 1.29, 11.32], "O15": [1.92, 7.58, 10.97], "O16": [0.41, 2.26, 9.18], "O17": [2.06, 2.89, 0.31], "O18": [6.11, 3.83, 1.19], "O19": [1.89, 5.22, 5.14], "O20": [6.24, 3.5, 5.52], "O21": [0.19, 0.56, 0.43], "O22": [4.6, 7.07, 7.99], "O23": [7.41, 7.14, 4.8], "O24": [0.77, 10.2, 3.79], "O25": [3.66, 10.44, 4.67], "O26": [0.07, 10.2, 6.84], "O27": [3.08, 10.4, 7.68], "O28": [3.69, 4.33, 6.91], "O29": [3.76, 1.9, 5.94], "O30": [10.2, -0.07, 9.42], "O31": [2.92, 2.02, 8.66], "O32": [1.68, 2.32, 4.25], "O33": [6.6, 6.89, 9.81], "O34": [0.8, 1.76, 6.66], "O35": [5.22, 6.02, 5.3], "O36": [10.17, 5.62, 4.28], "O37": [10.24, 1.79, 2.98], "O38": [8.07, 9.63, 7.39], "O39": [2.84, 6.3, 2.16], "O40": [9.06, 10.29, 1.9], "O41": [8.75, 6.04, 10.92], "O42": [6.71, 9.46, 3.83], "O43": [2.85, 5.44, 9.22], "O44": [2.15, 10.86, 10.16], "O45": [7.63, 2.49, 3.04], "O46": [9.8, 7.99, 6.16], "O47": [0.65, 5.04, 10.47], "O48": [8.58, 4.92, 1.79], "O49": [0.96, 8.74, 9.03], "O50": [7.55, 6.92, 7.42], "O51": [1.6, 6.89, 7.17], "O52": [6.26, 4.65, 7.89], "O53": [5.37, 1.07, 2.92], "O54": [9.03, 4.99, 6.86], "O55": [10.57, 6.73, 1.85], "O56": [10.1, 6.87, 8.51], "O57": [10.09, 3.06, 0.39], "O58": [6.09, 0.96, 6.67], "O59": [9.24, 8.35, 3.64], "O60": [0.41, 4.04, 2.4], "O61": [6.71, 10.44, 1.16], "O62": [7.72, 7.58, 1.28], "O63": [10.16, 8.82, 0.2], "O64": [8.83, 10.87, 4.72], "O65": [4.8, 6.33, 11.43], "O66": [9.67, 2.81, 5.3], "O67": [4.3, 3.73, 10.22], "O68": [3.55, 7.81, 4.91], "O69": [1.77, 8.99, 1.58], "O70": [2.76, 0.76, 2.15], "O71": [5.67, 1.89, 8.96], "O72": [5.43, 10.08, 8.53], "Zr73": [6.92, 5.76, 0.53], "Zr74": [5.48, 7.71, 4.08], "Zr75": [2.1, 3.29, 6.04], "Zr76": [9.7, 1.86, 10.3], "Zr77": [2.2, 3.52, 9.95], "Zr78": [5.98, 2.73, 10.94], "Zr79": [10.01, 8.99, 7.95], "Zr80": [4.66, 10.47, 6.44], "Zr81": [8.51, 6.56, 3.11], "Zr82": [-0.11, 6.03, 6.3], "Zr83": [7.44, 0.43, 2.96], "Zr84": [0.94, 1.93, 1.68], "Zr85": [8.24, 5.58, 8.99], "Zr86": [4.92, 5.52, 9.45], "Zr87": [8.14, 9.26, 0.3], "Zr88": [8.09, 9.03, 5.37], "Zr89": [9.41, 3.56, 3.41], "Zr90": [4.7, 10.61, 1.38], "Zr91": [6.38, 8.25, 8.31], "Zr92": [7.22, 0.53, 8.55], "Zr93": [1.25, 6.65, 9.27], "Zr94": [5.25, 2.88, 7.09], "Zr95": [7.05, 5.39, 6.02], "Zr96": [2.51, 9.1, 3.61], "Zr97": [10.63, 8.91, 2.32], "Zr98": [10.33, 5.08, 0.46], "Zr99": [10.6, 0.93, 4.9], "Zr100": [3.9, 0.38, 9.58], "Zr101": [9.94, 3.18, 7.4], "Zr102": [0.9, 9.53, 11.03], "Zr103": [3.56, 7.54, 0.77], "Zr104": [1.12, 0.43, 8.23], "Zr105": [6.09, 3.96, 3.24], "Zr106": [1.28, 5.77, 3.23], "Zr107": [3.61, 1.68, 3.81], "W108": [3.45, 6.35, 6.39]}}, "gap_in_hse06_ev": 5.35, "gap_in_r2scan_ev": 4.2, "levels": [{"charges": "+2/+1", "above_valence_edge_in_hse06_ev": 3.14, "below_conduction_edge_in_hse06_ev": 2.21, "above_valence_edge_in_r2scan_ev": 2.5}, {"charges": "+1/0", "above_valence_edge_in_hse06_ev": 3.52, "below_conduction_edge_in_hse06_ev": 1.83, "above_valence_edge_in_r2scan_ev": 2.88}, {"charges": "0/−1", "above_valence_edge_in_hse06_ev": 4.35, "below_conduction_edge_in_hse06_ev": 1.0, "above_valence_edge_in_r2scan_ev": 3.63}], "vertical_levels": [{"from_charge": "+2", "to_charge": "+1", "above_valence_edge_in_hse06_ev": 4.16, "below_conduction_edge_in_hse06_ev": 1.19}, {"from_charge": "+1", "to_charge": "+2", "above_valence_edge_in_hse06_ev": 2.04, "below_conduction_edge_in_hse06_ev": 3.31}, {"from_charge": "+1", "to_charge": "0", "above_valence_edge_in_hse06_ev": 4.53, "below_conduction_edge_in_hse06_ev": 0.82}, {"from_charge": "0", "to_charge": "+1", "above_valence_edge_in_hse06_ev": 2.47, "below_conduction_edge_in_hse06_ev": 2.88}, {"from_charge": "0", "to_charge": "−1", "above_valence_edge_in_hse06_ev": 5.26, "below_conduction_edge_in_hse06_ev": 0.09}, {"from_charge": "−1", "to_charge": "0", "above_valence_edge_in_hse06_ev": 3.33, "below_conduction_edge_in_hse06_ev": 2.02}], "u_by_charge_in_hse06_ev": {"+1": 0.39, "0": 0.83}, "states_in_hse06": [{"charge": "+2", "unpaired_electrons": 0, "lowest_of_the_charges_tried_at_fermi_levels": "below 3.14 eV", "formation_energy_in_r2scan_ev": 0.76, "correction_included_in_hse06_ev": 0.3, "bonds_of_the_added_W": "O at 1.83, O at 1.89, O at 1.90, O at 1.92, O at 1.97, O at 2.11 Å", "unpaired_electrons_tried_in_either_method": [0], "starts": {"HSE06": 1, "r²SCAN": 6}, "largest_force_ev_per_angstrom": 0.024, "relaxed_positions_of_atoms_that_moved_over_0.15_angstrom": {"O19": [2.08, 5.31, 5.1], "O22": [4.4, 6.96, 7.75], "O28": [3.67, 4.5, 6.85], "O32": [1.78, 2.51, 4.19], "O51": [1.8, 6.79, 7.13], "O68": [3.49, 7.75, 5.05]}}, {"charge": "+1", "unpaired_electrons": 1, "carriers": "on or beside the defect", "lowest_of_the_charges_tried_at_fermi_levels": "above 3.14 eV and below 3.52 eV", "formation_energy_in_r2scan_ev": 3.26, "correction_included_in_hse06_ev": 0.08, "bonds_of_the_added_W": "O at 1.89, O at 1.95, O at 1.96, O at 2.00, O at 2.04, O at 2.13 Å", "atoms_with_most_spin": [{"atom": "W108", "spin": 0.74}], "unpaired_electrons_tried_in_either_method": [1], "starts": {"HSE06": 1, "r²SCAN": 7}, "largest_force_ev_per_angstrom": 0.014, "relaxed_positions_of_atoms_that_moved_over_0.15_angstrom": {"O22": [4.56, 6.99, 7.85], "O28": [3.68, 4.49, 6.88], "O32": [1.79, 2.53, 4.22], "O51": [1.74, 6.78, 7.2], "O68": [3.49, 7.75, 5.06]}}, {"charge": "0", "unpaired_electrons": 2, "carriers": "on or beside the defect", "lowest_of_the_charges_tried_at_fermi_levels": "above 3.52 eV and below 4.35 eV", "formation_energy_in_r2scan_ev": 6.14, "bonds_of_the_added_W": "O at 1.98, O at 2.00, O at 2.04, O at 2.07, O at 2.14, O at 2.17 Å", "atoms_with_most_spin": [{"atom": "W108", "spin": 1.49}], "unpaired_electrons_tried_in_either_method": [0, 2], "starts": {"HSE06": 1, "r²SCAN": 10}, "largest_force_ev_per_angstrom": 0.009, "relaxed_positions_of_atoms_that_moved_over_0.15_angstrom": {"O32": [1.77, 2.47, 4.23]}}, {"charge": "−1", "unpaired_electrons": 3, "carriers": "on or beside the defect", "lowest_of_the_charges_tried_at_fermi_levels": "above 4.35 eV", "formation_energy_in_r2scan_ev": 9.77, "correction_included_in_hse06_ev": 0.07, "bonds_of_the_added_W": "O at 2.08, O at 2.12, O at 2.12, O at 2.15, O at 2.18, O at 2.18 Å", "atoms_with_most_spin": [{"atom": "W108", "spin": 2.24}, {"atom": "O28", "spin": 0.1, "from_the_added_atom_angstrom": 2.1, "bonds": "Zr at 2.08, Zr at 2.10, W at 2.15 Å"}], "other_minima": [{"uncorrected_energy_over_this_in_hse06_ev": 0.54, "unpaired_electrons": 1}], "unpaired_electrons_tried_in_either_method": [1, 3], "starts": {"HSE06": 2, "r²SCAN": 10}, "largest_force_ev_per_angstrom": 0.011, "relaxed_positions_of_atoms_that_moved_over_0.15_angstrom": {"O28": [3.68, 4.29, 7.07]}}]}